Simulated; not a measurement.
{"formula": "Cs2CdI4", "space_group": "P2_1/m", "property": "refractive index and optical absorption", "method": {"name": "r²SCAN+rVV10 by independent particles, moved to HSE06's gap, without excitons, local fields, phonons or spin–orbit coupling", "program": "dft", "known_error": "In our tests on 54 crystals with direct gaps over 1.2 eV, it missed the refractive index measured below the gap by 3% on average, while Abbe numbers were about a quarter too high, and absorption near the edge was often only half the measured."}, "notes": ["If p, d or f levels of I form a band edge, spin–orbit coupling mixes them, which can shrink the spread between polarisations.", "The onsets share the error of HSE06's gap. In our tests on 31 oxides and halides of Zn, Cd, Ga, In, Ge, Sn or Sb, HSE06's gap was nearly always narrower than the measured one, by 0.55 eV on average.", "The remaining notes are on the crystal's structure and ground state.", "The gap of a halide in r²SCAN+rVV10 is typically 25 to 35% too narrow, by our tests.", "With spin–orbit coupling a gap in r²SCAN+rVV10 is usually too narrow, so it needn't be nearer the real one than the gap without."], "caution": "Some of these results are doubtful; see the notes after them.", "values": {"refractive_index_at_long_wavelengths": 1.87, "electronic_permittivity": 3.49, "refractive_index_at_589_nm": 1.93, "refractive_index_at_589_nm_by_polarisation": {"at 31° from a": 1.92, "along b": 1.93, "at 52° from c": 1.93}, "birefringence_at_long_wavelengths": 0.014, "birefringence_at_589_nm": 0.015, "abbe_number": 21, "onset_of_direct_absorption_at_1_per_μm_eV": 3.83, "onset_above_band_gap_eV": 0.06, "onset_of_direct_absorption_at_10_per_μm_eV": 4.45, "direct_absorption_at_589_nm_per_μm": 0, "efficiency_of_an_ideal_solar_cell_0.5_μm_thick_by_direct_absorption_percent": 0.2}, "structure": {"cell": {"a": 7.784, "b": 8.287, "c": 11.015, "beta": 110.95}, "sites": [["Cs", "2e", 0.1575, 0.25, 0.4655], ["Cs", "2e", 0.712, 0.25, 0.9084], ["Cd", "2e", 0.5895, 0.25, 0.2793], ["I", "2e", 0.2155, 0.25, 0.1386], ["I", "2e", 0.6891, 0.25, 0.5517], ["I", "4f", 0.2401, 0.0142, 0.786]], "relaxed_in": "r²SCAN+rVV10", "starting_structure": "a measured one from the Crystallography Open Database"}, "ground_state": {"method": "r²SCAN+rVV10", "program": "dft", "energy_above_hull_meV_per_atom": 0, "magnetic_order": "none"}, "notes_on_the_results": {"notes": ["Every transition is moved up by 0.53 eV, which makes the least direct gap 3.77 eV, as in HSE06. That is also its band gap.", "The transition across r²SCAN+rVV10's least direct gap, at Γ, is allowed: its Kane energy 2|p|²/m is 2.08 eV, as a mean over polarisations.", "Some polarisation reaches 1 per μm at 3.78 eV, and at 4.23 eV all of them do, a spread of 0.46 eV. The first polarisation lies along b and the last at 49° from a, 90° apart.", "Up to 11 eV, the mean ε₂, smoothed by 0.1 eV, has peaks of 1.8 at 5.1 eV, 5.5 at 6.4 eV and 5.8 at 7.0 eV.", "Spin–orbit coupling, which is left out, narrows the least direct gap by 0.23 eV, and may move the onsets by as much."]}, "run_times": {"this_property": ["HSE06 single point with band energies (14 atoms, 12 k-points, bands at 6 k-points): 35 s on 32 vCPUs (AMD EPYC).", "r²SCAN+rVV10 single point with independent-particle optics, 2 runs (14 atoms, 24 k-points): 75 s (1 k-point for the optics, 41 empty bands) and 31 min (108 empty bands, k·p interpolation between the k-points) on 4 vCPUs (AMD EPYC).", "Together these used 2.5 vCPU-hours."]}}